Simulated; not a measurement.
{"formula": "Ta3Si", "space_group": "P4_2/n", "property": "lattice thermal conductivity", "of": {"temperature_K": 300}, "method": {"name": "the phonons' Boltzmann equation with three-phonon, four-phonon and isotope scattering but none by electrons, and wave-like tunnelling between branches, on forces from r²SCAN", "program": "The DFT code, phono3py 4.13 and FourPhonon 1.3, with our own scripts for the force constants", "known_error": "In our test on six metals, against the lattice's part in published calculations that have the electrons' scattering, three came within 15% and three were about 2 to 4 times too high, and four carbides and nitrides that we checked for their high values were 4 to 9 times too high."}, "notes": ["The conductivity is a mean over directions, for the perfect lattice as it is at 0 K, whether or not that survives to this temperature.", "The force constants were fitted to the forces in 46 randomly displaced supercells, without the long-range forces of Born charges, which need a gap.", "In r²SCAN the crystal has no gap, or one of under 0.1 eV. Heat that electrons carry, which is most of a good metal's, is left out, and so is their scattering of phonons. In our test, InAs, InSb and black phosphorus, whose calculated gaps are under 0.1 eV, came within 13% of their measured conductivities. Cu, TiC and θ-TaN came within 15% of the lattice's part in published calculations that have that scattering, but W was 4 times as high. Al was about 2 to 3.5 times as high as published even without it. TiN, HfN, TaC and NbC, which were checked for their high values, were 4 to 9 times as high as published lattice parts.", "The strongest bonds set the cubic forces' share, which says little of a loosely held atom.", "The carriers' medians are weighted by the heat that each mode carries, and that of the free path needn't be the product of the other two. These medians follow whichever modes still carry the heat, so more scattering can raise them.", "Branches are counted from the lowest at each wavevector.", "The phonons' mesh has 175 wavevectors, and a listed mode's share of the heat is that of all its equivalent wavevectors together. The modes nearest Γ also stand for the longer waves that the mesh misses, so their shares, and those of the lowest frequencies, depend on the mesh.", "Tunnelling between branches is in the conductivity, and is left out of the shares of the heat and of the medians.", "The grains' walls are taken to scatter every phonon. The values by axis within one grain have the bulk crystal's tunnelling.", "An element's sites are numbered in the order in which the structure lists them.", "The heat capacity and the diffusivity too are the vibrations' alone.", "The supercells' electrons are smeared by 0.2 eV, which weakens any anomaly that comes from the Fermi surface.", "Wavevectors q are in the reciprocal axes of the conventional cell.", "The values leave out spin–orbit coupling."], "caution": "Some of these results are doubtful; see the notes after them.", "values": {"conductivity_W_per_m_K": 12, "conductivity_by_axis_W_per_m_K": {"a": 11, "b": 11, "c": 13}, "isotopically_pure_conductivity_W_per_m_K": 12, "conductivity_in_100_nm_grains_W_per_m_K": 6.6, "conductivity_by_axis_within_one_100_nm_grain_W_per_m_K": {"a": 6.1, "b": 6.1, "c": 7.6}, "frequency_below_which_heat_is_carried_in_100_nm_grains_cm-1": {"50%": 83, "90%": 139}, "percent_of_heat_by_the_lowest_three_branches_in_100_nm_grains": 33, "lattice_thermal_diffusivity_mm2_per_s": 5.2, "isochoric_heat_capacity_MJ_per_m3_K": 2.25, "heat_carriers": {"median_free_path_nm": 57, "median_speed_km_per_s": 2.1, "median_lifetime_ps": 42, "percent_of_heat_capacity_that_carries_half_the_heat": 2.0}, "frequency_below_which_heat_is_carried_cm-1": {"50%": 64, "90%": 129}, "percent_of_heat_by_frequency_cm-1": {"0 to 20": 5, "20 to 40": 20, "40 to 60": 21, "60 to 80": 17, "80 to 100": 14, "100 to 120": 10, "120 to 140": 7, "140 to 160": 4, "over 160": 2}, "percent_of_heat_by_branch": {"1": 14, "2": 15, "3": 20, "4": 4, "5": 6, "6": 2, "7 to 96": 38}, "modes_that_carry_the_most_heat": [{"branch": 3, "at": "q = (1/5, 0, 0)", "equivalent_wavevectors": 4, "frequency_cm-1": 31, "speed_km_per_s": 4.6, "lifetime_ps": 120, "percent_of_heat": 5.9}, {"branch": 3, "at": "q = (1/5, 0, 1/7)", "equivalent_wavevectors": 8, "frequency_cm-1": 53, "speed_km_per_s": 4.3, "lifetime_ps": 37, "percent_of_heat": 3.6}, {"branch": 3, "at": "q = (1/5, 1/5, 0)", "equivalent_wavevectors": 4, "frequency_cm-1": 47, "speed_km_per_s": 4.7, "lifetime_ps": 54, "percent_of_heat": 2.5}, {"branch": 3, "at": "q = (1/5, 1/5, 1/7)", "equivalent_wavevectors": 8, "frequency_cm-1": 62, "speed_km_per_s": 3.8, "lifetime_ps": 38, "percent_of_heat": 2.5}, {"branch": 1, "at": "q = (1/5, 0, 0)", "equivalent_wavevectors": 4, "frequency_cm-1": 18, "speed_km_per_s": 2.6, "lifetime_ps": 130, "percent_of_heat": 2.2}, {"branch": 2, "at": "q = (1/5, 0, 1/7)", "equivalent_wavevectors": 8, "frequency_cm-1": 31, "speed_km_per_s": 2.7, "lifetime_ps": 53, "percent_of_heat": 2.1}, {"branch": 3, "at": "q = (0, 0, 1/7)", "equivalent_wavevectors": 2, "frequency_cm-1": 43, "speed_km_per_s": 4.4, "lifetime_ps": 62, "percent_of_heat": 2.1}, {"branch": 1, "at": "q = (1/5, 0, 1/7)", "equivalent_wavevectors": 8, "frequency_cm-1": 28, "speed_km_per_s": 2.5, "lifetime_ps": 61, "percent_of_heat": 2.0}], "heat_capacity_weighted_anharmonic_linewidth_percent_of_frequency": 0.18, "cubic_forces_at_classical_thermal_displacements_percent_of_harmonic": 11, "four_phonon_percent_of_heat_carrying_phonons_scattering": 6, "tunnelling_percent_of_conductivity": 1}, "structure": {"origin_choice": 2, "cell": {"a": 10.168, "c": 5.194}, "sites": [["Ta", "8g", 0.0364, 0.563, 0.2357], ["Ta", "8g", 0.104, 0.2312, 0.0244], ["Ta", "8g", 0.1495, 0.6641, 0.7188], ["Si", "8g", 0.045, 0.2194, 0.5308]], "relaxed_in": "r²SCAN", "starting_structure": "a calculated one from the Materials Project"}, "ground_state": {"method": "r²SCAN", "program": "dft", "energy_above_hull_meV_per_atom": 0, "magnetic_order": "none"}, "notes_on_the_results": {"notes": ["Its phonons live so long that scattering by electrons, which is left out, may well dominate. So the conductivity may be several times too high, and fall too fast with temperature.", "The conductivity would be 8% higher without four-phonon scattering, and 1% lower in the relaxation-time approximation.", "Our own correction for the longest sound waves, which phono3py's mesh samples poorly, gives 12% of the conductivity.", "By the fitted force constants, the lowest optical mode at Γ is 72 cm⁻¹, with 95% of its kinetic energy on Ta (38% on Ta3 and 34% on Ta2); and the lowest mode of the waves that double the cell, at X, is 42 cm⁻¹, moving the atoms mostly along c, with 96% of its kinetic energy on Ta (35% on Ta3 and 30% on Ta1).", "A separate calculation of its harmonic spectrum, by frozen waves, found no imaginary mode at its own wavevectors.", "The remaining notes are on the crystal's structure and ground state.", "Learned potentials relaxed some other structures of this formula and put them higher, and DFT didn't calculate them, so one may still be lower."]}, "run_times": {"this_property": ["Drawing of randomly displaced supercells: 2 s on 4 vCPUs (Intel Xeon).", "r²SCAN single point, 50 runs: from 75 s (160 atoms, 2×2×2 k-mesh) to 5.7 min (160 atoms, 32 k-points) on 16 vCPUs (AMD EPYC), summing to 2.4 h.", "phono3py and FourPhonon, phonon Boltzmann transport with three-phonon scattering and randomly sampled four-phonon processes, after a fit of force constants to given forces (32 atoms, 175 three-phonon q-points): 4.4 min on 16 vCPUs (Intel Xeon).", "Together these used 39 vCPU-hours."]}}